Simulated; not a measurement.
{"molecule": "GaEt2", "what": "The cross section and rate for the ionisation of diethylgallium by electrons, with its polarisability, in the gas", "formula": "C4H10Ga", "ligands": {"Et": "ethyl"}, "about": "Each species is calculated as one molecule in vacuum, in its lowest form found. Molecules are chosen to fill series, and some have never been made.", "series": ["The ions of MEt2, in the gas", "The ions of GaEtX, in the gas", "The ions of GaX2, in the gas", "The ions of GaH₂₋ₙEtₙ, in the gas", "The ions of GaMe₂₋ₙEtₙ, in the gas", "The ions of GaEtₙ, in the gas", "The ions of GaEt₂₋ₙClₙ, in the gas"], "method": {"structure": "The lowest form found of the neutral, a doublet, from starts that the learned potential OrbMol-v2 proposed. It was relaxed in ωB97X-D3(BJ), in PySCF.", "cross_section": "The binary-encounter-Bethe (BEB) model of Kim and Rudd (Phys. Rev. A 50, 3954), a formula with no fitted constant, on the binding and kinetic energies of Hartree–Fock orbitals from PySCF 2.15.1. Those are in def2-TZVP. The level with the largest share (99%) of the orbital that ωB97X-D3(BJ)'s ion lacks is moved to ωB97M-V's vertical ionisation energy, as is any that lies above that, and the others keep Hartree–Fock's energies, which are often too deep. The rates depend strongly on those levels, so they're rougher than the peak. It's the total over all the ions that a collision gives, but leaves out excitation followed by autoionisation. Orbitals of like energies are listed together. Atoms beyond Ne have that basis uncontracted, and SBKJC core potentials, after Huo and Kim (Chem. Phys. Lett. 319, 576). Ionisation from those cores is left out.", "on_G₀W₀'s_levels": "The same sum, on ωB97X-D3(BJ)'s orbitals in that basis, with their binding energies from PySCF's G₀W₀ (density-fitted, by analytic continuation), and with no level moved. Each estimates a band of the photoelectron spectrum, without spin–orbit coupling, though beyond about 20 eV a real band often breaks up into satellites. Levels that DFT puts deeper than 40 eV only keep DFT's energies, and are marked so. A level's make-up is Löwdin's, in the free atoms' orbitals. Each spin has levels of its own, which only roughly stand for the ion's multiplets.", "dipole_and_polarisability": "ωB97M-V without its VV10 term, in PySCF, with all electrons in x2c-TZVPPall and diffuse functions. The polarisability is the electronic part alone, from the dipole in small static fields."}, "checks_against_measurements": ["On 13 measured peak cross sections of main-group molecules (etchants, CO2 and halides of Si, Ga, Ge and Sn), BEB on Hartree–Fock's levels is off by a mean of 1.54 Å² (20.6%), and it misses the limits that were set beforehand (20% in values, 50% in their differences, and 85% of those with the right sign). Its mean signed error is -9.8%, and its largest is 3.71 Å². Its differences between related molecules are 38% off, and 10 of the 11 that are clearly not zero have the right sign. On those 13, BEB on G₀W₀'s levels is off by 22.7%, and misses the limits too. On 7 more (alcohols, oxides of nitrogen and C2H2), which are too few to judge, the two are off by 12.5% and 20.6%, or 16.1% and 19.5% with a rough value for SiMe4.", "The rates, and the cross sections away from the peak, aren't checked.", "On 240 measured photoelectron bands up to 20 eV, of 50 small closed-shell molecules with no metal (matched in order), G₀W₀ is off by a mean of 0.24 eV (1.6%) and at most 1.0 eV, which passes the limit of 3% that was set beforehand. On 58 measured first bands of closed shells, many with heavy atoms, G₀W₀ is off by a mean of 0.15 eV (1.3%) and at most 0.5 eV, which passes the limit of 3% that was set beforehand. Radicals' aren't checked.", "On 16 measured polarisabilities (of hydrides, halides, three metallocenes and OsO4), ωB97M-V is off by a mean of 0.31 Å³ (3.6%), which passes the limit of 6% that was set beforehand, as do its trends. It had no case like this one, so this counts as unchecked."], "vertical_ionisation_energy_eV": {"ωB97M-V": 6.78, "PBE0-D3(BJ)": 6.77, "r²SCAN-D4": 6.84, "B2GP-PLYP-D3(BJ)": 6.75, "CCSD(T)": 6.78}, "Hartree–Fock_orbitals_[binding_eV,kinetic_eV,electrons]": [[7.3, 23.5, 1, "moved to the ionisation energy"], [9.3, 34.4, 1], [10.1, 35.4, 1], [12.3, 27.5, 1], [13.1, 27.5, 5], [13.6, 32.5, 2], [14.1, 31.7, 2], [15.4, 25.0, 3], [16.0, 24.1, 5], [22.2, 35.3, 3], [22.7, 33.3, 1], [27.2, 38.6, 4], [31.2, 349.3, 10], [122.4, 166.8, 6], [178.4, 88.6, 2], [305.1, 435.9, 8]], "BEB_cross_section_Å²": {"8 eV": 0.25, "10 eV": 0.697, "12 eV": 1.29, "15 eV": 2.64, "20 eV": 5.91, "30 eV": 10.5, "50 eV": 14.1, "70 eV": 14.8, "100 eV": 14.3, "200 eV": 11.3, "500 eV": 6.73, "1000 eV": 4.15}, "its_peak": {"eV": 71, "Å²": 14.8}, "BEB_rate_coefficient_for_Maxwellian_electrons_m³_per_s": {"kT = 2 eV": {"value": 8.7e-16, "with_the_methods'_highest_and_lowest_ionisation_energies": [8.4e-16, 8.8e-16]}, "kT = 3 eV": {"value": 4.6e-15, "with_the_methods'_highest_and_lowest_ionisation_energies": [4.6e-15, 4.7e-15]}, "kT = 5 eV": {"value": 2.4e-14, "with_the_methods'_highest_and_lowest_ionisation_energies": [2.4e-14, 2.4e-14]}, "kT = 10 eV": {"value": 1.1e-13, "with_the_methods'_highest_and_lowest_ionisation_energies": [1.1e-13, 1.1e-13]}}, "on_G₀W₀'s_levels": {"G₀W₀_levels_[binding_eV,kinetic_eV,electrons,make-up]": [[6.9, 26.2, 1, "48% Ga 4p, 21% Ga 4s"], [8.9, 36.6, 1, "67% C 2p"], [9.4, 37.7, 1, "69% C 2p"], [11.9, 28.6, 1, "48% C 2p, 27% H 1s"], [12.4, 28.4, 5, "50% C 2p, 43% H 1s"], [12.8, 33.4, 2, "76% C 2p, 21% H 1s"], [13.2, 32.6, 2, "76% C 2p"], [14.5, 25.7, 3, "66% C 2p, 26% H 1s"], [14.9, 25.3, 3, "63% C 2p, 26% H 1s"], [15.1, 24.4, 2, "64% C 2p, 31% H 1s"], [19.8, 41.3, 2, "38% C 2s, 37% H 1s"], [20.1, 35.0, 2, "37% C 2s, 34% H 1s"], [23.7, 77.8, 2, "50% C 2s, 25% H 1s"], [23.8, 94.9, 2, "49% C 2s, 24% H 1s"], [25.5, 331.1, 10, "93% Ga 3d"], [104.5, 165.7, 6, "100% Ga 3p", "DFT's"], [155.4, 87.9, 2, "99% Ga 3s", "DFT's"], [279.2, 435.5, 8, "99% C 1s", "DFT's"]], "BEB_cross_section_Å²": {"8 eV": 0.193, "10 eV": 0.671, "12 eV": 1.27, "15 eV": 3.02, "20 eV": 6.72, "30 eV": 11.7, "50 eV": 15.5, "70 eV": 16.1, "100 eV": 15.5, "200 eV": 12.3, "500 eV": 7.36, "1000 eV": 4.55}, "its_peak": {"eV": 70, "Å²": 16.1}, "BEB_rate_coefficient_for_Maxwellian_electrons_m³_per_s": {"kT = 2 eV": 8.6e-16, "kT = 3 eV": 5e-15, "kT = 5 eV": 2.6e-14, "kT = 10 eV": 1.2e-13}, "agreement": "Its first level, at 6.94 eV, is 2% above ωB97M-V's vertical ionisation energy. Its peak is 9% above that on Hartree–Fock's levels, and its rate at kT = 3 eV is 7% above theirs."}, "in_ωB97M-V": {"dipole_moment_D": 0.59, "mean_polarisability_Å³": 13.9}, "atoms_in_ωB97X-D3(BJ)_Å": "Ga 0.000 0.000 0.000; C 2.195 -1.604 -1.318; C 1.916 -0.403 -0.414; H 1.715 -1.488 -2.303; H 3.275 -1.753 -1.494; H 1.803 -2.537 -0.882; H 2.329 0.527 -0.848; H 2.416 -0.518 0.567; C -1.848 1.867 1.493; C -0.380 1.565 1.188; H -1.966 2.742 2.154; H -2.417 2.072 0.572; H -2.341 1.013 1.987; H 0.113 2.431 0.708; H 0.189 1.379 2.118", "run_times": ["ωB97X-D3(BJ) relaxations of a neutral species, with its vibrations, and its single points in four functionals and with spin–orbit coupling, and its ions at that structure, its Hartree–Fock orbitals and its dipole in small fields, in PySCF (15 atoms): 733 s on 4 vCPUs (AMD EPYC).", "ωB97X-D3(BJ) single points of a neutral and its cation, with the neutral's Hartree–Fock orbitals and G0W0 levels, in PySCF (15 atoms): 154 s on 4 vCPUs (AMD EPYC)."]}